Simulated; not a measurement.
{"formula": "Li2DyYS4", "space_group": "P2/m", "property": "orbital make-up of the electronic states", "method": {"name": "r²SCAN, with Löwdin's projections of the states", "program": "our DFT code", "known_error": "In our tests on 61 crystals, our DFT code and VASP agreed within 0.05 eV on a centre and 1 point on a share nine times in ten, but another choice of orbitals often changes a share by 10 to 60% of itself, and typically moves a centre by 0.1 eV, or by 0.3 for an early metal's d and 0.7 for a metal's p."}, "notes": ["Our DFT code projects the states on free atoms' orbitals, made orthogonal by Löwdin's method, and our own script averages over energy, so counts and shares are approximate.", "A shell's centre is the mean energy of the middle 80% of its filled states, over all its element's atoms, and its marks are the means around their 10% and 90% points. Its count includes its share of the bonds, so a formally empty shell has one too.", "Energies are from the valence-band top, and states are counted down to −17 eV. A shell may have gaps between its marks, so its centre is a mean and needn't be a level. Weight in a distant band can pull a mark far out, and the centre too.", "The shares of the highest filled and the lowest empty state are means over any states that are degenerate with them. Those within 0.3 eV can differ, since a flatter band nearby can outweigh that state.", "The rest of the states lies in shells that aren't named, such as most elements' outer s, or in no orbital, as between the atoms. Most metals' empty p shells aren't projected on, so their neighbours' counts and shares take in part of that weight.", "The d shells of Dy and Y are wide enough to take in part of the neighbours' states, so their weight in the filled states can be too high.", "The remaining notes are on the crystal's structure and ground state.", "Dy is calculated as trivalent, with its 4f electrons held in the core, so their moment and levels are left out. Its PAW file is pslibrary's, regenerated with an added f projector that was set by agreement with VASP.", "The gap in r²SCAN is usually too narrow, but the 4f levels that are left out, above all Pr's and Tb's, can really lie inside a wide gap, and make the real one narrower still."], "values": {"filled_shells": {"Dy 5d": {"electrons_per_atom": 1.8, "centre_eV": null, "lower_mark_eV": null, "upper_mark_eV": -1.2}, "Y 4d": {"electrons_per_atom": 1.8, "centre_eV": null, "lower_mark_eV": null, "upper_mark_eV": -1.2}, "S 3p": {"electrons_per_atom": 4.9, "centre_eV": -1.77, "lower_mark_eV": -3.1, "upper_mark_eV": -0.7}}, "shares_within_0.3_eV_of_the_valence_band_top_percent": {"S 3p": 96, "Y 4d": 1, "Dy 5d": 1, "the rest": 2}, "shares_within_0.3_eV_of_the_conduction_band_bottom_percent": {"Y 4d": 41, "Dy 5d": 39, "S 3p": 10, "the rest": 10}, "shares_of_the_highest_filled_state_percent": {"S 3p": 98, "the rest": 2}, "shares_of_the_lowest_empty_state_percent": {"Dy 5d": 45, "Y 4d": 37, "S 3p": 8, "the rest": 10}}, "structure": {"cell": {"a": 6.571, "b": 3.906, "c": 6.765, "beta": 110.06}, "sites": [["Li", "1a", 0, 0, 0], ["Li", "1f", 0, 0.5, 0.5], ["Dy", "1e", 0.5, 0.5, 0], ["Y", "1g", 0.5, 0, 0.5], ["S", "2m", 0.2505, 0, 0.7505], ["S", "2n", 0.2503, 0.5, 0.2498]], "relaxed_in": "r²SCAN", "starting_structure": "a calculated one from the Alexandria database"}, "ground_state": {"method": "r²SCAN", "program": "our DFT code", "energy_above_hull_meV_per_atom": 0, "magnetic_order_without_4f_moments": "none"}, "notes_on_the_results": {"notes": ["Part of Dy 5d lies far down, among the s bands, which pull its lower mark down to −11.5 eV, and can pull its centre too, which comes out at −3.23 eV, so neither is given as a value.", "Part of Y 4d lies far down, among the s bands, which pull its lower mark down to −11.4 eV, and can pull its centre too, which comes out at −3.14 eV, so neither is given as a value."]}, "run_times": {"this_property": ["Our DFT code, r²SCAN single point with density of states (8 atoms, 112 k-points, 1,134-point k-mesh for the density of states): 11 s on 16 vCPUs (Intel Xeon)."]}}